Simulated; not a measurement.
{"material": "amorphous As₁₅Se₆₁Te₂₄", "family": "infrared chalcogenide glasses", "design": {"base": "Se", "second": "Te", "second_percent": 24, "third": "As", "third_percent": 15, "fourth": null, "fourth_percent": 0}, "nominal_atomic_percent": {"As": 15.0, "Se": 61.0, "Te": 24.0}, "method": "One cell of this glass. A learned potential (a NEP) made a melt of about 100 atoms at 1400 K. The DFT code then cooled it on r²SCAN+rVV10's own forces, from 1200 to 300 K at 14 K/ps under 0.3 GPa, at Γ, with large-core PAW datasets, a cutoff of 300 eV, a smearing of 0.15 eV, steps of 10 fs and a loose convergence of the electrons. It then relaxed the atoms and the volume at 0 K, with its usual datasets. One cell's values scatter about the glass's. The load was chosen to bring six trial glasses near their measured densities when a learned potential cooled them. So fast a quench leaves more disorder than a real glass has, and the composition may really crystallise or unmix. The DFT code calculated the cells in r²SCAN+rVV10 at Γ, without spin. A cell counts as relaxed if no force is over 0.15 eV/Å. A learned potential proposes how the ions follow a strain or a field, and directions in which it slides are pinned. That can leave one cell's modulus a fifth too high. The moduli are Voigt's averages, an upper bound. Neighbours are counted within 0.4 Å of the sum of their covalent radii but not across four-membered rings, and their means are over the atoms. The mean bond length averages each kind of bond's median. The formation energy is from the elements' crystals, in the same build and at the same cutoff but on their own k-meshes, with no correction. The electrons' responses are plain r²SCAN's. ε∞ and the Born charges are by perturbation theory, on a shifted 2×2×2 mesh. The spectrum is the DFT code's, of independent electrons on a 2×2×2 mesh, with the empty bands raised by HSE06's shift. Tauc's line is fitted where α is 100,000 to 400,000 per cm. The index is at 1550 nm, from that spectrum alone. The index leaves out the defects' absorption, below the Tauc gap or under 0.25 eV in r²SCAN. From that cut up to the foot of the range of Tauc's fit, or to 0.2 eV above the cut if that is higher, ε₂ is capped by a curve of Tauc's form, (1 − cut/E)², which is scaled to meet the spectrum there, so that ε₂ falls to zero with no step. That shape is a choice. The cut, and the share of ε₂ that the cap keeps, are the whole glass's. A nearly gapless cell's index can be a fifth from the others'.", "check_against_measurements": "None of these values has been checked against measurements.", "atoms_in_the_cell": {"As": 14, "Se": 59, "Te": 23}, "density_g_per_cm3": 4.78, "youngs_modulus_gpa": null, "mean_coordination": 2.208, "mean_bond_length_angstrom": 2.494, "formation_energy_ev_per_atom": 0.045, "static_dielectric_constant": 14.897, "refractive_index": 3.164, "tauc_gap_ev": 1.195, "bulk_modulus_gpa": null, "shear_modulus_gpa": null, "electronic_dielectric_constant": 9.881, "hse06_gap_between_levels_at_gamma_ev": 1.109, "failures": [], "structure_relaxed_by_dft": {"cubic_cell_side_angstrom": 14.426, "positions_angstrom": {"As": [[3.759, 10.392, 2.9], [2.116, 1.314, 11.0], [10.709, 13.097, 11.229], [14.053, 13.221, 9.867], [9.852, 2.342, 2.589], [0.999, 5.392, 2.266], [2.141, 4.349, 6.91], [1.407, 3.818, 13.688], [12.417, 0.406, 3.94], [11.515, 8.145, 4.628], [5.851, 6.641, 8.38], [7.095, 13.108, 10.548], [10.249, 7.765, 11.146], [3.729, 8.221, 12.231]], "Se": [[2.47, 11.013, 10.382], [0.029, 13.128, 7.492], [2.341, 13.495, 7.651], [10.459, 9.273, 13.055], [0.356, 2.304, 9.564], [2.281, 6.803, 3.768], [0.93, 1.627, 0.11], [12.606, 6.084, 12.836], [12.977, 11.141, 0.039], [9.208, 11.226, 1.142], [12.163, 2.089, 2.181], [6.82, 3.796, 4.763], [9.806, 9.467, 9.53], [0.183, 0.856, 12.471], [11.327, 7.21, 6.905], [1.025, 2.24, 7.292], [5.065, 13.009, 5.125], [9.86, 2.233, 5.11], [2.54, 3.004, 4.649], [2.788, 4.157, 1.242], [3.489, 13.445, 13.082], [11.499, 14.326, 13.232], [4.367, 5.768, 3.958], [4.275, 11.637, 11.816], [9.26, 8.732, 4.041], [1.829, 5.212, 9.465], [8.915, 0.193, 10.745], [7.221, 7.33, 6.525], [13.415, 10.99, 10.564], [3.139, 11.33, 8.166], [12.66, 7.551, 10.877], [7.567, 11.184, 2.77], [6.403, 3.137, 1.46], [1.779, 7.029, 12.933], [11.635, 4.57, 9.381], [6.808, 2.749, 11.289], [6.977, 12.467, 8.189], [0.636, 11.362, 13.486], [2.437, 7.481, 9.266], [0.423, 3.696, 3.877], [5.717, 7.484, 2.939], [3.187, 3.075, 12.209], [5.263, 9.289, 4.399], [11.898, 14.207, 9.492], [0.298, 9.049, 2.688], [6.5, 8.122, 10.204], [10.139, 2.869, 8.901], [13.996, 12.711, 2.375], [3.907, 7.735, 7.437], [6.385, 9.858, 13.463], [3.002, 11.879, 4.628], [5.89, 1.281, 0.06], [12.113, 1.965, 5.782], [8.965, 0.08, 2.342], [3.368, 7.826, 0.139], [9.843, 5.17, 0.257], [5.378, 6.522, 11.556], [4.247, 3.719, 7.946], [0.333, 14.396, 3.926]], "Te": [[10.709, 2.318, 13.051], [12.728, 8.778, 1.151], [8.571, 5.191, 6.07], [5.08, 14.413, 3.011], [12.29, 9.665, 8.657], [7.812, 3.902, 9.22], [13.763, 6.53, 6.343], [14.166, 10.715, 4.571], [1.973, 12.747, 0.832], [5.454, 2.225, 6.266], [11.668, 5.8, 3.419], [10.412, 12.601, 6.234], [8.186, 14.199, 6.755], [8.309, 0.335, 14.317], [5.483, 0.787, 10.339], [12.817, 3.801, 11.649], [9.098, 10.209, 6.184], [5.485, 12.084, 1.46], [5.647, 5.253, 0.284], [7.903, 5.919, 13.147], [9.023, 5.769, 2.645], [8.363, 8.891, 0.107], [0.538, 8.974, 6.762]]}}, "notes_on_the_results": {"why_null": "Values of youngs_modulus_gpa, bulk_modulus_gpa and shear_modulus_gpa that aren't known to be sound are left out."}, "run_times": ["melt and quench on a learned NEP in LAMMPS, and an anneal on PET-MAD-S 1.6, of which only 4 hot melts are used here, 6 runs (96 to 104 atoms): 1,261 to 1,412 s each on 4 vCPUs (AMD EPYC).", "r²SCAN+rVV10 dynamics in the DFT code, for one of a quench's four stages, 16 runs (96 to 104 atoms): 188 to 271 s each on one H100.", "r²SCAN+rVV10 relaxation, 4 runs (96 to 104 atoms): 769 to 1,027 s each on 8 vCPUs (Intel Xeon).", "r²SCAN optical spectrum and HSE06 levels in the DFT code, 4 runs (96 to 104 atoms): 192 to 523 s each on 16 vCPUs (Intel Xeon).", "r²SCAN+rVV10 elastic constants in the DFT code, with the ions' moves proposed by the learned potential PET-MAD-S 1.6, 4 runs (96 to 104 atoms): 323 to 612 s each on 16 vCPUs (AMD EPYC, Intel Xeon).", "r²SCAN response to a field in the DFT code, 4 runs (96 to 104 atoms): 22 to 26 s each on one H100.", "r²SCAN+rVV10 force constants in the DFT code, along moves proposed by the learned potential PET-MAD-S 1.6, 4 runs (96 to 104 atoms): 158 to 391 s each on 16 vCPUs (AMD EPYC, Intel Xeon)."]}